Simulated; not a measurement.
{"formula": "Ni2TiO4", "space_group": "Fd-3m", "property": "Bader charges", "method": {"name": "r²SCAN+U (U = 2.4 eV on Ni and 1.4 eV on Ti), with Bader's analysis of the density", "program": "our DFT code", "known_error": "In our tests on over 100 crystals, our DFT code's and VASP's mean charges of an element differed by 0.01 e in the median, and by about 0.3 e at most, in perchlorates, where our DFT code's match a calculation with all the electrons."}, "notes": ["A Bader charge is not an oxidation state: in a salt it's usually smaller, and in an alloy it also counts how the atoms share the space.", "Our own script averages the atoms' charges, and gives any maximum of the density on a bond between two like atoms of a non-metal or metalloid to those atoms.", "The remaining notes are on the crystal's structure and ground state.", "In our tests on oxides of divalent Mn or Ni, the gap in r²SCAN with a U was mostly too narrow, by up to 1.8 eV.", "r²SCAN+U can choose the wrong magnetic order, or give one to a crystal that really has none."], "values": {"mean_charges_e": {"Ni": 1.35, "Ti": 2.27, "O": -1.25}, "mean_basin_volumes_Å3": {"Ni": 8.4, "Ti": 8.2, "O": 11.9}}, "structure": {"origin_choice": 2, "cell": {"a": 8.352}, "sites": [["Ni", "16c", 0, 0, 0], ["Ti", "8b", 0.375, 0.375, 0.375], ["O", "32e", 0.2477, 0.2477, 0.2477]], "relaxed_in": "r²SCAN+U (U = 2.4 eV on Ni and 1.4 eV on Ti)", "starting_structure": "a calculated one from the Alexandria database"}, "ground_state": {"method": "r²SCAN+U", "program": "our DFT code", "energy_above_hull_meV_per_atom": 3, "magnetic_order": "ferromagnetic"}, "run_times": {"this_property": ["Our DFT code, r²SCAN+U single point with Bader charges (14 atoms, 432 k-points, spin-polarised): 53 s on 4 vCPUs (Intel Xeon)."]}}